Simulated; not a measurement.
{"formula": "Mg4Pt2InAl", "space_group": "P-6m2", "property": "Bader charges", "method": {"name": "r²SCAN, with Bader's analysis of the density", "program": "our DFT code", "known_error": "In our tests on over 100 crystals, our DFT code's and VASP's mean charges of an element differed by 0.01 e in the median, and by about 0.3 e at most, in perchlorates, where our DFT code's match a calculation with all the electrons."}, "notes": ["Sites are numbered by element in the order of the structure's list, and are given only where an element's atoms differ by 0.05 e or more.", "A Bader charge is not an oxidation state: in a salt it's usually smaller, and in an alloy it also counts how the atoms share the space.", "Our own script averages the atoms' charges, and gives any maximum of the density on a bond between two like atoms of a non-metal or metalloid to those atoms.", "Electrons between the atoms, as in an electride, count as an atom's unless the density has a maximum there.", "The values leave out spin–orbit coupling."], "values": {"mean_charges_e": {"Mg": 1.53, "Pt": -3.72, "In": 0.01, "Al": 1.29}, "charges_of_unlike_sites_e": {"Pt1": -3.01, "Pt2": -4.42}, "mean_basin_volumes_Å3": {"Mg": 6.7, "Pt": 43.2, "In": 23.5, "Al": 13.0}}, "structure": {"cell": {"a": 4.506, "c": 8.51}, "sites": [["Mg", "2g", 0, 0, 0.3323], ["Mg", "2h", "1/3", "2/3", 0.1742], ["Pt", "1a", 0, 0, 0], ["Pt", "1d", "1/3", "2/3", 0.5], ["In", "1e", "2/3", "1/3", 0], ["Al", "1f", "2/3", "1/3", 0.5]], "relaxed_in": "r²SCAN", "starting_structure": "a calculated one from the Open Quantum Materials Database"}, "ground_state": {"method": "r²SCAN", "program": "our DFT code", "energy_above_hull_meV_per_atom": 34, "magnetic_order": "none"}, "run_times": {"this_property": ["Our DFT code, r²SCAN single point with Bader charges (8 atoms, 726 k-points): 26 s on 4 vCPUs (AMD EPYC)."]}}